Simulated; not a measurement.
{"formula": "LaZnGa3", "space_group": "I4mm", "property": "relaxed structure and formation energy", "method": {"name": "r²SCAN", "program": "dft", "known_error": "On alloys and other crystals with few anions or none in our tests, it missed measured formation enthalpies by 0.05 eV per atom and volumes by 1.5% on average. Its competing phases and elements may have used one too. Put on one zero, their energies agreed within 0.13 meV per atom in nine of ten, but about one magnetic run in fifty ended in another state."}, "notes": ["A learned potential took the relaxation's first steps, and DFT finished it. No distortion of lower symmetry was looked for, except any that an order of spins or orbitals brings, so the crystal may be unstable against one.", "The hull is built from a list of measured and predicted phases of these elements, in the same method. Most of those were relaxed by a learned potential and then loosely by DFT, which in a few left the potential's cell as it was.", "The states at the Fermi level are averaged over about 0.1 eV.", "A label such as Ga1 counts that element's sites, in the structure's order.", "The formation energy is relative to double hcp La, hcp Zn and α-Ga.", "Our list of phases has no other structure of this formula, so none was compared."], "values": {"formation_energy_eV_per_atom": -0.589, "energy_above_hull_meV_per_atom": 0, "cohesive_energy_eV_per_atom": 3.37, "band_gap_eV": 0.0, "states_at_fermi_level_per_eV_per_atom": 0.25, "unenhanced_sommerfeld_coefficient_mJ_per_K2_per_mol_of_atoms": 0.58, "density_g_per_cm3": 6.92, "volume_Å3_per_atom": 19.85, "magnetic_order": "none", "dimensions_of_bonding": 3, "is_polar": true, "nearest_neighbours_Å": {"Zn–Ga": 2.45, "La–Ga": 3.3}, "neighbours": {"La": "12 Ga (4 at 3.30, 4 at 3.39 and 4 at 3.42 Å) and 4 Zn at 3.33 Å", "Zn": "5 Ga (1 at 2.45 and 4 at 2.55 Å) and 4 La at 3.33 Å", "Ga1": "1 Zn at 2.45 Å, 4 Ga at 2.62 Å and 4 La at 3.30 Å", "Ga2": "2 Zn at 2.55 Å, 6 Ga (2 at 2.62 and 4 at 3.08 Å) and 4 La (2 at 3.39 and 2 at 3.42 Å) [distorted cuboctahedron]"}, "lowest_mixture_of_other_formulas": [{"formula": "La2ZnGa7", "space_group": "P-4m2", "share_of_atoms": 0.5, "formation_energy_eV_per_atom": -0.574, "structure_is_from": "Alexandria"}, {"formula": "La2Zn3Ga5", "space_group": "Ibam", "share_of_atoms": 0.5, "formation_energy_eV_per_atom": -0.589, "structure_is_from": "Alexandria"}], "energy_above_that_mixture_meV_per_atom": -8}, "structure": {"cell": {"a": 4.353, "c": 10.473}, "sites": [["La", "2a", 0, 0, 0], ["Zn", "2a", 0, 0, 0.3792], ["Ga", "2a", 0, 0, 0.6132], ["Ga", "4b", 0, 0.5, 0.252]], "relaxed_in": "r²SCAN", "before_relaxation": {"source": "a calculated one from the Alexandria database", "space_group": "I4mm", "cell": {"a": 4.372, "c": 10.606}, "sites": [["La", "2a", 0, 0, 0], ["Zn", "2a", 0, 0, 0.3801], ["Ga", "2a", 0, 0, 0.6128], ["Ga", "4b", 0, 0.5, 0.2522]]}}, "notes_on_the_results": {"notes": ["The relaxed crystal is itself among the listed phases, one from Alexandria.", "No lower state came from starting with parallel spins.", "Its electrons could fill whole bands, but these overlap the next by at least 1.05 eV."]}, "run_times": {"relaxation_and_ground_state": ["The learned potential PET-MAD, first guess at the structure, which DFT may not use (5 atoms): 10 s on 4 vCPUs (AMD EPYC).", "r²SCAN single point, 5 runs (5 atoms): from 9 s (128 k-points, spin-polarised) to 21 s (864 k-points) on 4 vCPUs (AMD EPYC), summing to 67 s.", "r²SCAN relaxation, 2 runs (5 atoms): 18 s (400 k-points, 8 steps) and 28 s (864 k-points, 5 steps) on 4 vCPUs (AMD EPYC).", "r²SCAN single point with band energies (5 atoms, 512 k-points, bands at 199 k-points): 20 s on 4 vCPUs (AMD EPYC).", "Together these used 9.5 vCPU-minutes."]}}